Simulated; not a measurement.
{"series": "Core levels of the products of the adsorption of the carboxylic acids, RCOOH, on Si(111), with one H on each top Si atom", "what_changes": "the group R", "about": "These values are gathered from the members' own records, and the series may have further members that aren't given here. A pair of members is compared in the methods that have both. The methods disagree on it if two put it in opposite orders, each by more than any stated margin, and it's otherwise too close to tell if one is within that margin. Signs are counted likewise. A percentage is null where the mean size is within the margin. Agreement between methods doesn't show that they're right.", "quantities": [{"quantity": "O 1s binding energy from the clean face's vacuum level, in eV", "methods_and_checks": ["Plane-wave PAW DFT in VASP 6.6.1, as the difference of total energies with and without a core hole, corrected on a surface for the hole's periodic images. Each functional takes the same structure, which r²SCAN+rVV10 in our DFT code relaxed, mostly from a learned potential's proposal. Each element's binding energies are tied to one measured line, so the functionals' agreement on their size shows little, and it's their changes between members that test them. The runs have a frozen core, and on our test molecules r²SCAN's 2p shifts of Al, Si, P and S were on average 6 to 7% larger than all-electron PySCF's, by up to 0.6 eV, and some metals' were off by as large a share or more. A small shift whose initial- and final-state parts nearly cancel can be off by a larger one. A member with unlike atoms of an element gives the sort that its note names. Unless the quantity names an element, that atom can be of another element from one member to the next, as the one that binds comes first. Outside metals each face has its own zero, its vacuum level, so a change of binding energy between faces includes that of their potentials, and spectra wouldn't show it as it stands. Members can differ in their site and coverage, and their own records have the known errors."], "members": [{"member": "AcOH", "note": "1s of O in C2H5O2, bonded to C, and to Si of the surface", "r²SCAN": 536.41, "HSE06": 536.36, "PBEsol": 536.46}, {"member": "CF3COOH", "note": "1s of O in C2H2F3O2, bonded to C, and to Si of the surface", "r²SCAN": 536.87, "HSE06": 536.83, "PBEsol": 536.88}], "agreement": {"margin": 0.1, "all methods": {"on_each_member's_sign": {"agree": 2, "disagree": 0}, "on_each_pair's_order": {"agree": 1, "disagree": 0}}, "HSE06 against r²SCAN": {"on_each_member's_sign": {"agree": 2, "disagree": 0}, "on_each_pair's_order": {"agree": 1, "disagree": 0}, "mean_difference": -0.045, "mean_absolute_difference_as_percent_of_the_mean_size": 0.0, "mean_absolute_difference_in_changes_between_members_as_percent_of_their_mean_size": 2.2}, "PBEsol against r²SCAN": {"on_each_member's_sign": {"agree": 2, "disagree": 0}, "on_each_pair's_order": {"agree": 1, "disagree": 0}, "mean_difference": 0.03, "mean_absolute_difference_as_percent_of_the_mean_size": 0.0, "mean_absolute_difference_in_changes_between_members_as_percent_of_their_mean_size": 8.7}}}, {"quantity": "shift of the named atom's line from the free molecule's, in eV", "methods_and_checks": ["Plane-wave PAW DFT in VASP 6.6.1, as the difference of total energies with and without a core hole, corrected on a surface for the hole's periodic images. Each functional takes the same structure, which r²SCAN+rVV10 in our DFT code relaxed, mostly from a learned potential's proposal. Each element's binding energies are tied to one measured line, so the functionals' agreement on their size shows little, and it's their changes between members that test them. The runs have a frozen core, and on our test molecules r²SCAN's 2p shifts of Al, Si, P and S were on average 6 to 7% larger than all-electron PySCF's, by up to 0.6 eV, and some metals' were off by as large a share or more. A small shift whose initial- and final-state parts nearly cancel can be off by a larger one. A member with unlike atoms of an element gives the sort that its note names. Unless the quantity names an element, that atom can be of another element from one member to the next, as the one that binds comes first. Outside metals each face has its own zero, its vacuum level, so a change of binding energy between faces includes that of their potentials, and spectra wouldn't show it as it stands. Members can differ in their site and coverage, and their own records have the known errors."], "members": [{"member": "AcOH", "note": "1s of O in C2H5O2, bonded to C, and to Si of the surface; counted from free AcOH's O bonded to C", "HSE06": -1.84, "PBEsol": -1.8}, {"member": "CF3COOH", "note": "1s of O in C2H2F3O2, bonded to C, and to Si of the surface; counted from free CF3COOH's O bonded to C", "HSE06": -2.67}]}, {"quantity": "C 1s binding energy from the clean face's vacuum level, in eV", "methods_and_checks": ["Plane-wave PAW DFT in VASP 6.6.1, as the difference of total energies with and without a core hole, corrected on a surface for the hole's periodic images. Each functional takes the same structure, which r²SCAN+rVV10 in our DFT code relaxed, mostly from a learned potential's proposal. Each element's binding energies are tied to one measured line, so the functionals' agreement on their size shows little, and it's their changes between members that test them. The runs have a frozen core, and on our test molecules r²SCAN's 2p shifts of Al, Si, P and S were on average 6 to 7% larger than all-electron PySCF's, by up to 0.6 eV, and some metals' were off by as large a share or more. A small shift whose initial- and final-state parts nearly cancel can be off by a larger one. A member with unlike atoms of an element gives the sort that its note names. Unless the quantity names an element, that atom can be of another element from one member to the next, as the one that binds comes first. Outside metals each face has its own zero, its vacuum level, so a change of binding energy between faces includes that of their potentials, and spectra wouldn't show it as it stands. Members can differ in their site and coverage, and their own records have the known errors."], "members": [{"member": "AcOH", "note": "1s of C in C2H5O2, bonded to H, 2 O and C", "r²SCAN": 292.65, "HSE06": 292.71, "PBEsol": 292.57}, {"member": "CF3COOH", "note": "1s of C in C2H2F3O2, bonded to H, 2 O and C", "r²SCAN": 293.24, "HSE06": 293.34, "PBEsol": 293.1}], "agreement": {"margin": 0.1, "all methods": {"on_each_member's_sign": {"agree": 2, "disagree": 0}, "on_each_pair's_order": {"agree": 1, "disagree": 0}}, "HSE06 against r²SCAN": {"on_each_member's_sign": {"agree": 2, "disagree": 0}, "on_each_pair's_order": {"agree": 1, "disagree": 0}, "mean_difference": 0.08, "mean_absolute_difference_as_percent_of_the_mean_size": 0.0, "mean_absolute_difference_in_changes_between_members_as_percent_of_their_mean_size": 6.8}, "PBEsol against r²SCAN": {"on_each_member's_sign": {"agree": 2, "disagree": 0}, "on_each_pair's_order": {"agree": 1, "disagree": 0}, "mean_difference": -0.11, "mean_absolute_difference_as_percent_of_the_mean_size": 0.0, "mean_absolute_difference_in_changes_between_members_as_percent_of_their_mean_size": 10.2}}}, {"quantity": "shift from the substrate's own line, of a surface atom that the species has changed, in eV", "methods_and_checks": ["Plane-wave PAW DFT in VASP 6.6.1, as the difference of total energies with and without a core hole, corrected on a surface for the hole's periodic images. Each functional takes the same structure, which r²SCAN+rVV10 in our DFT code relaxed, mostly from a learned potential's proposal. Each element's binding energies are tied to one measured line, so the functionals' agreement on their size shows little, and it's their changes between members that test them. The runs have a frozen core, and on our test molecules r²SCAN's 2p shifts of Al, Si, P and S were on average 6 to 7% larger than all-electron PySCF's, by up to 0.6 eV, and some metals' were off by as large a share or more. A small shift whose initial- and final-state parts nearly cancel can be off by a larger one. A member with unlike atoms of an element gives the sort that its note names. Unless the quantity names an element, that atom can be of another element from one member to the next, as the one that binds comes first. Outside metals each face has its own zero, its vacuum level, so a change of binding energy between faces includes that of their potentials, and spectra wouldn't show it as it stands. Members can differ in their site and coverage, and their own records have the known errors."], "members": [{"member": "AcOH", "note": "2p3/2 of surface Si bonded to 3 Si, and to O of the species", "r²SCAN": 0.78, "HSE06": 0.79, "PBEsol": 0.69}, {"member": "CF3COOH", "note": "2p3/2 of surface Si bonded to 3 Si, and to O of the species", "r²SCAN": 0.88, "HSE06": 0.89, "PBEsol": 0.79}], "agreement": {"margin": 0.1, "all methods": {"on_each_member's_sign": {"agree": 2, "disagree": 0}, "on_each_pair's_order": {"agree": 0, "disagree": 0, "too_close_to_tell": 1}}, "HSE06 against r²SCAN": {"on_each_member's_sign": {"agree": 2, "disagree": 0}, "on_each_pair's_order": {"agree": 0, "disagree": 0, "too_close_to_tell": 1}, "mean_difference": 0.01, "mean_absolute_difference_as_percent_of_the_mean_size": 1.2, "mean_absolute_difference_in_changes_between_members_as_percent_of_their_mean_size": null}, "PBEsol against r²SCAN": {"on_each_member's_sign": {"agree": 2, "disagree": 0}, "on_each_pair's_order": {"agree": 0, "disagree": 0, "too_close_to_tell": 1}, "mean_difference": -0.09, "mean_absolute_difference_as_percent_of_the_mean_size": 10.8, "mean_absolute_difference_in_changes_between_members_as_percent_of_their_mean_size": null}}}]}